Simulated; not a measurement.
{"formula": "SrLaTiO4", "space_group": "Aem2", "property": "magnetic ordering temperature, exchange couplings and magnons", "method": {"name": "r²SCAN linear response, with a classical Monte Carlo", "program": "The DFT code and UppASD 6.0.2", "known_error": "On insulators it came within a fifth of the measured ordering temperature for 10 of 16 in our first test, but within a quarter for only 3 of 11 in a second, where it gave 0.5 to 5 times the measured one."}, "notes": ["These values belong to the calculated collinear order, which may well not be the real one, and another order would have others.", "The spins are turned slightly, with all the electrons free to relax, and the energy is mapped on E = −Σ J e·e over pairs of unit vectors, so a positive J favours parallel spins.", "The response is on a k-mesh of 324 points, with 292 empty bands and a smearing of 0.1 eV.", "The response leaves out the U with which the crystal was relaxed.", "The Curie–Weiss temperature is much rougher than an ordering temperature, and can have the wrong sign where couplings compete.", "The remaining notes are on the crystal's structure and ground state.", "r²SCAN+U can choose the wrong magnetic order, or give one to a crystal that really has none.", "A U can give moments to a compound with one d electron that really has none, as it does the metal SrVO₃, and VO₂, whose ions really pair.", "With a U, an order of the d orbitals can distort a crystal far more than it really does."], "caution": "Some of these results are doubtful; see the notes after them.", "structure": {"cell": {"a": 5.548, "b": 5.655, "c": 12.525}, "sites": [["Sr", "4c", 0.2402, 0.25, 0], ["La", "4c", 0.2665, 0.25, 0.2854], ["Ti", "4c", 0.2514, 0.25, 0.64], ["O", "4a", 0, 0, 0.159], ["O", "4b", 0.5, 0, 0.1357], ["O", "4c", 0.225, 0.25, 0.4701], ["O", "4c", 0.2918, 0.25, 0.8093]], "relaxed_in": "r²SCAN+U (U = 1.4 eV on Ti)", "starting_structure": "a calculated one from the Alexandria database"}, "values": {"curie_temperature_K": null}, "ground_state": {"method": "r²SCAN+U", "program": "dft", "energy_above_hull_meV_per_atom": 18, "magnetic_order": "ferromagnetic", "kind_of_order_is_decided_in_this_method": false}, "notes_on_the_results": {"notes": ["Since this calculation closes the gap, none of the figures below is given as a value.", "In this calculation it is a metal, although the ground state has a gap, so what follows are a metal's couplings and may be far from the insulator's. Its spins are Ti 0.99 μB, with what they induce around them.", "The chief couplings in meV, each with the first atom's number of such neighbours: Ti–Ti +43.0 (2 at 3.95 Å), +28.4 (2 at 3.97 Å), −2.4 (2 at 5.55 Å), −3.2 (2 at 5.66 Å), +0.30 (4 at 6.87 Å), −2.6 (4 at 7.92 Å), −1.7 (4 at 8.92 Å). They are chosen by strength, number and nearness, and the strongest left out is Ti–Ti −2.6 (2 at 8.77 Å).", "All of one atom's couplings add up to: Ti +110 meV. The model fades them out between 7 and 14 Å, and each sum is of the faded ones, though the chief couplings are given whole.", "This order isn't quite stable in the model, but cooling it in UppASD finds nothing that is lower by a thousandth of its energy.", "In a classical Monte Carlo (UppASD) it orders at 138 K, against 424 K in mean field. In one direction its order has next to no stiffness, since its layers or chains are hardly coupled or since couplings cancel, and a lone layer or chain of such spins never quite orders. So the Monte Carlo's figure is only an estimate: the temperature at which the order spreads across the finite sample that was simulated, or across one of its layers. Whether and where the real crystal orders would depend on its anisotropy and on quantum fluctuations, which are left out. The Curie–Weiss temperature is +424 K.", "Magnons, by UppASD's linear spin-wave theory without anisotropy: their band is 529 meV wide, and the long waves depend too much on distant couplings to be settled. The higher magnons would be broadened by the electrons' spin flips. The model holds these small moments at a fixed size, so its magnons may be far off.", "The remaining notes are on the crystal's structure and ground state.", "The crystal's relaxation began in space group I4mm with 7 atoms in the primitive cell, and didn't keep that symmetry.", "The lowest calculated mixture of competing phases rests on the fitted energy of Ti, with which that metal's compounds are usually off by 0.1 eV for each of its atoms, and seldom by over 0.3. Alloys and other metal-rich compounds of Ti are left out in r²SCAN+U, and one of them might lower the mixture.", "The magnetic order is undecided, since an order that lay near or below parallel spins in rougher runs has no final run on this structure."]}, "run_times": {"this_property": ["r²SCAN single point (28 atoms, 45 k-points, spin-polarised, light settings): 30 s on 16 vCPUs (AMD EPYC).", "r²SCAN single point with exchange couplings (28 atoms, 324 k-points, spin-polarised): 49 min on 32 vCPUs (AMD EPYC).", "UppASD, classical Heisenberg Monte Carlo temperature scan with the model's ground state and spin waves (4 spins and 236 couplings per cell, supercells of some thousands of spins): 22 s on 16 vCPUs (AMD EPYC).", "Together these used 27 vCPU-hours."]}}